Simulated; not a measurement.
{"formula": "Mg3V2O8", "space_group": "Cmce", "property": "surface energy and band edges", "of": {"face": "(0 1 0)", "termination": "half a plane of MgO2, with VO2 at 1.37 Å beneath it as cut"}, "method": {"name": "r²SCAN on a slab, with HSE06 for the band edges that are marked so", "program": "dft", "known_error": "In our tests on ten faces, ionisation energies were on average 0.4 eV off in HSE06 and 0.8 in r²SCAN, and up to 1.1 and 1.7 too low (MgO), and seven faces' affinities 0.3 and 0.4 eV off on average, and up to 0.9 and 1.2; the surface energy is untested."}, "notes": ["The band edges are the crystal's own, and leave out the face's states in the gap.", "The cut leaves half of one plane on each side, and a face that ends in a whole plane can have very different values.", "The cut breaks 28.0 Mg–O (2.04 to 2.14 Å) bonds per nm², for the two new faces together.", "The slab is bare and stoichiometric. A learned potential (PET-OMat) chose its cut and starting positions, from which r²SCAN relaxed it, with its middle held. A reconstruction may have been missed.", "The remaining notes are on the crystal's structure and ground state.", "In our tests on thirteen oxides of pentavalent V, the gap in r²SCAN was from 13% narrower than the measured one to 30% wider, and more often wider."], "caution": "Some of these results are doubtful; see the notes after them.", "structure": {"cell": {"a": 6.031, "b": 11.438, "c": 8.29}, "sites": [["Mg", "4a", 0, 0, 0], ["Mg", "8e", 0.25, 0.1357, 0.25], ["V", "8f", 0, 0.1203, 0.6198], ["O", "8f", 0, 0.0025, 0.2459], ["O", "8f", 0, 0.2481, 0.7264], ["O", "16g", 0.2286, 0.1176, 0.5011]], "relaxed_in": "r²SCAN", "starting_structure": "a calculated one from the Materials Project", "slab": {"atoms": 78, "thickness_A": 17.2, "surface_cell": {"a": 6.03, "b": 8.29, "gamma": 90.0}}}, "values": {"surface_energy_J_per_m2": 1.24, "ionisation_energy_eV": 8.78, "electron_affinity_eV": 5.06, "ionisation_energy_hse06_eV": 9.56, "electron_affinity_hse06_eV": 4.6, "gap_at_face_eV": 2.72, "filled_surface_states_above_valence_top_eV": 0.87, "empty_surface_states_below_conduction_bottom_eV": 0.13, "tensile_surface_stress_averaged_over_directions_N_per_m": -2.0, "outer_atoms_move_out_from_slab_middle_A": {"Mg": -0.94, "O": {"least": -0.13, "greatest": 0.07}}}, "ground_state": {"method": "r²SCAN", "program": "dft", "energy_above_hull_meV_per_atom": 0, "magnetic_order": "none"}, "notes_on_the_results": {"notes": ["Relaxing moves Mg atoms by up to 1.2 Å, so the values are of a face that has rearranged, and may no longer end as it was cut.", "The surface stress isn't converged with thickness: a thinner slab gives -1.6 N/m.", "The remaining notes are on the crystal's structure and ground state.", "Learned potentials relaxed some other structures of this formula and put them higher, and DFT didn't calculate them, so one may still be lower."]}, "run_times": {"this_property": ["The learned potential PET-OMat, first guess at the structure, which DFT may not use (26 atoms): 13 s on 4 vCPUs (Intel Xeon).", "The learned potential PET-OMat, screening and relaxations of candidate slabs, 4 runs: from 3.6 min (at most 128 atoms, 1 face) to 17 min (at most 128 atoms, 12 faces) on 16 vCPUs (AMD EPYC), summing to 30 min.", "r²SCAN relaxation in a fixed cell, 6 runs (cell with vacuum): from 82 s (52 atoms, 6 k-points, 7 steps) to 11 min (156 atoms, 4 k-points, 6 steps) on 16 vCPUs (AMD EPYC), summing to 23 min.", "r²SCAN single point, 7 runs (cell with vacuum): from 25 s (52 atoms, 12 k-points) to 6.1 min (156 atoms, 6 k-points) on 16 vCPUs (AMD EPYC), summing to 15 min.", "r²SCAN single point, 5 runs: from 14 s (26 atoms, 60 k-points) to 42 s (52 atoms, 4 k-points, cell with vacuum) on 4 vCPUs (AMD EPYC), summing to 1.9 min.", "r²SCAN single point with band energies, 3 runs (cell with vacuum): from 2.9 min (78 atoms, 12 k-points, bands at 16 k-points) to 19 min (156 atoms, 6 k-points, bands at 14 k-points) on 16 vCPUs (AMD EPYC), summing to 25 min.", "r²SCAN single point with band energies, 2 runs (26 atoms, bands at 1 k-point): 8 s (3×3×3 k-mesh) and 10 s (32 k-points) on 4 vCPUs (AMD EPYC).", "HSE06 single point with band energies (26 atoms, 3×3×3 k-mesh, bands at 2 k-points): 51 s on 16 vCPUs (AMD EPYC).", "HSE06 single point (104 atoms, 4 k-points, cell with vacuum): 2.2 h on 32 vCPUs (AMD EPYC).", "HSE06 single point, 2 runs (52 atoms, 4 k-points, cell with vacuum): 6.6 to 9.2 min each on 16 vCPUs (AMD EPYC).", "Together these used 99 vCPU-hours.", "These runs were for 3 cuts of its faces together."]}}